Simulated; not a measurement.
{"formula": "Cs3NaTh2S6", "space_group": "C2/m", "property": "electric field gradients and quadrupole couplings", "method": {"name": "r²SCAN+rVV10", "program": "dft", "known_error": "In our tests on 74 crystals, 83 quadrupole couplings of various elements lay typically 10% from the measured ones, and within 25% four times in five, though small ones can be far off."}, "notes": ["The gradients are for atoms at rest. Vzz is the tensor's principal value of largest size. A coupling is the size of eQVzz/h, for the isotope's tabulated quadrupole moment Q (Stone, IAEA, INDC(NDS)-0833, 2021). A site's number counts its element's sites in the structure's order.", "Spin–orbit coupling is left out, which can move the gradients at and beside Th. In our tests it moved some heavy elements' by next to nothing, and Bi's in Bi₂Se₃ by over half.", "We haven't compared a gradient at Th with measurement, so the known error doesn't cover it.", "The remaining notes are on the crystal's structure and ground state.", "The gap in r²SCAN+rVV10 is typically 20 to 30% too narrow, by our tests."], "caution": "Some of these results are doubtful; see the notes after them.", "values": {"sites": {"Cs1": {"Vzz_1e21_V_per_m2": -16.0, "asymmetry": 0.15, "isotope": "133Cs", "quadrupole_coupling_size_MHz": 1.33, "highest_NQR_line_MHz": 0.284}, "Cs2": {"Vzz_1e21_V_per_m2": -15.3, "asymmetry": 0.02, "isotope": "133Cs", "quadrupole_coupling_size_MHz": 1.27, "highest_NQR_line_MHz": 0.273}, "Na": {"Vzz_1e21_V_per_m2": 0.38, "asymmetry": 0.51, "Vzz_axis": "at 69° to its shortest bond (to S)", "isotope": "23Na", "quadrupole_coupling_size_MHz": 0.965, "highest_NQR_line_MHz": 0.503}, "Th": {"Vzz_1e21_V_per_m2": 11.0, "asymmetry": 0.1, "isotope": "229Th", "quadrupole_coupling_size_MHz": 825, "highest_NQR_line_MHz": 247}, "S1": {"Vzz_1e21_V_per_m2": 0.69, "asymmetry": 0.39, "isotope": "33S", "quadrupole_coupling_size_MHz": 1.15, "highest_NQR_line_MHz": 0.59}, "S2": {"Vzz_1e21_V_per_m2": 0.64, "asymmetry": 0.88, "isotope": "33S", "quadrupole_coupling_size_MHz": 1.07, "highest_NQR_line_MHz": 0.601}}}, "structure": {"cell": {"a": 7.321, "b": 12.69, "c": 8.373, "beta": 106.66}, "sites": [["Cs", "2a", 0, 0, 0], ["Cs", "4g", 0, 0.3442, 0], ["Na", "2d", 0, 0.5, 0.5], ["Th", "4h", 0, 0.1673, 0.5], ["S", "4i", 0.2068, 0, 0.6841], ["S", "8j", 0.2425, 0.3207, 0.6911]], "relaxed_in": "r²SCAN+rVV10", "starting_structure": "a calculated one from the Alexandria database"}, "ground_state": {"method": "r²SCAN+rVV10", "program": "dft", "energy_above_hull_meV_per_atom": 0, "magnetic_order": "none"}, "notes_on_the_results": {"notes": ["Where the asymmetry is near 1, Vzz's sign and axis say little."]}, "run_times": {"this_property": ["r²SCAN+rVV10 single point with electric field gradients (12 atoms, 100 k-points): 6 s on 16 vCPUs (AMD EPYC)."]}}